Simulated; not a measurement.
{"step": "CH2CHCHC* → CHCHCHC* + H*", "face": "Rh(211)", "about": "Part of a network of reactions for the thermal atomic layer deposition of Rh on itself. The slab was cut from the crystal at rev-vdW-DF2's lattice (a = 3.811 Å), and is 8.4 Å thick, with its lowest 50% of atoms held. It has (111) terraces three atoms wide, between (100) steps. In rev-vdW-DF2's tests of this slab with Cl, CO and an adatom, a finer k-mesh than the energies' moved an energy of adsorption by up to 0.02 eV (1.3%), a wider cell (where the site was the same) by 0.006 eV (0.4%), and more held layers by 0.03 eV (1.7%), where the percentages are of those energies' mean size. The clean slab has no moment in rev-vdW-DF2, but r²SCAN+rVV10 has a magnetic state that is 2 meV an atom lower, which isn't used.", "method": "Plane-wave PAW DFT in our DFT code. rev-vdW-DF2 made the structures and vibrations, from starts that learned potentials proposed, and r²SCAN+rVV10, optB88-vdW and RPBE are single points on those structures. optB88-vdW is close kin to rev-vdW-DF2, so their agreement shows little, and RPBE has no dispersion, so it binds large fragments too weakly. A star marks what is adsorbed. Each fragment is alone in its cell on a clean face, where a film that grows is crowded and rough. Energies are electronic, with no zero-point energy unless they say so. The slab is Rh72, with its lowest 36 atoms held, in a cell of 1.07 nm² by 25 Å, with a dipole correction. Its k-mesh is 2×2 shifted for structures and 3×3 for energies, which are extrapolated from a Gaussian smearing of 0.2 eV. Each energy had a search for lower electronic states. rev-vdW-DF2's also tested for a magnet, and the other methods have spin only where it found one. Wavenumbers are with the slab held still, so by the reduced mass the stretch of a bond to one of its atoms is too low, by up to about half where that atom is much the lighter. Reactants and products are each at their lowest found, and apart, from runs that aren't among those timed here. Atoms count as bonded within 1.22 times the sum of their covalent radii plus 0.1 Å, and hollows of different stacking aren't told apart.", "search": "The learned potential PET-MAD began 18 scans and 40 guesses with the bonds half made, and refined the lowest, which it also tried at 24 other places. Another learned potential climbed from 32 copies of the lowest tops. DFT tried 3 of the lowest paths, and a lower one may exist. Moves between sites and conformers are taken to be faster than the step. One calculator jumped between all these structures, which is the likely cause of any warning on its trajectory's energy.", "known_errors": ["Against 15 barriers of small molecules on Ru, Rh, Ir and NiAl, derived from measurements (three are those of functionals that match molecular beams, one of them RPBE), the mean absolute error was 0.41 eV (46% of the mean size) in rev-vdW-DF2, 0.50 (55%) in r²SCAN+rVV10, 0.35 (39%) in optB88-vdW and 0.16 (18%) in RPBE. On average rev-vdW-DF2 put the 7 from the gas 0.56 eV (77%) too low, the 5 splittings on the surface 0.29 eV (31%) too low and the 3 recombinations 0.28 eV (22%) too high. In rev-vdW-DF2, 29 differences between them of over 0.2 eV (0.87 on average) were 58% off, and 86% had the right sign. So rev-vdW-DF2 missed our pass mark (0.2 eV and 25%, with differences under 50% off and 85% right in sign). RPBE met it. Trends between faces are barely tested. No measured case had a halogen, a precursor or a large ligand, or was on Mo or a silicide.", "A random 162 steps were searched again on PET-MAD alone, about three times as hard and from another seed. In rev-vdW-DF2 its top was over 0.1 eV lower (about 14% of a typical barrier) in 24, and that much higher in 11. Only 10 of the lower ones were converged saddles that lead to the products, and those were at most 0.5 eV lower.", "As a test of the program alone, VASP made r²SCAN+rVV10 single points on the same structures for 1099 steps of smaller fragments without spin. Its barriers differed from our DFT code's by a mean 0.004 eV (0.6% of their mean size), and by at most 0.03."], "outcome": "The top is a saddle that was converged on DFT's forces, with a negative curvature along its mode. DFT relaxations from its two sides gave the structures before and after it. Those could stop at 0.05 eV/Å, so either may be a shelf and no true minimum.", "top_above_the_reactants_eV": {"rev-vdW-DF2": 0.59, "r²SCAN+rVV10": 0.54, "optB88-vdW": 0.73, "RPBE": 0.8, "range": "0.26 eV, 39% of their mean size (0.19 eV without RPBE)"}, "reaction_energy_eV": {"rev-vdW-DF2": -0.03, "r²SCAN+rVV10": -0.13, "optB88-vdW": 0.06, "RPBE": 0.15, "range": "0.28 eV, of values near zero (0.19 eV without RPBE)", "signs": "differ"}, "rates": {"about": "By transition-state theory, at kT/h over the highest in free energy of the top and the two sides, with no tunnelling, diffusion or count of equivalent paths. Where two fragments meet, a constant is per site, and is to be multiplied by both coverages. The adsorbate's atoms vibrate harmonically on a rigid slab, with imaginary modes and those under 50 cm⁻¹ raised to that, which understates the entropy of what is loosely bound.", "°C": [200, 300, 400], "forward": {"rev-vdW-DF2_zero_point_change_to_the_top_eV": -0.17, "rev-vdW-DF2_prefactor_over_the_top_at_300_°C_per_s": "4.6e+12", "log10_rate_constant_per_s": {"rev-vdW-DF2": [8.2, 9.0, 9.6], "r²SCAN+rVV10": [8.7, 9.4, 9.9], "optB88-vdW": [6.7, 7.8, 8.6], "RPBE": [5.9, 7.1, 8.0], "range": [2.8, 2.3, 1.9], "range_without_RPBE": [2.0, 1.6, 1.3]}}, "backward": {"rev-vdW-DF2_zero_point_change_to_the_top_eV": -0.04, "rev-vdW-DF2_prefactor_over_the_top_at_300_°C_per_s": "6.7e+12", "log10_rate_constant_per_s": {"rev-vdW-DF2": [6.5, 7.7, 8.5], "r²SCAN+rVV10": [6.0, 7.2, 8.1], "optB88-vdW": [6.0, 7.2, 8.1], "RPBE": [6.2, 7.4, 8.3], "range": [0.5, 0.5, 0.4], "range_without_RPBE": [0.5, 0.5, 0.4]}}}, "in_rev-vdW-DF2": {"apart": {"CH2CHCHC*": "C to 3 Rh; C to 1 Rh (×3)", "CHCHCHC*": "C to 3 Rh; C to 1 Rh (×2); C to 2 Rh", "H*": "H to 2 Rh"}, "along_the_path": {"before": {"eV_against_the_top_on_the_structures_mesh": -0.61, "parting_C6–H8_Å": 1.1, "bonded": "C to 3 Rh; C to 1 Rh (×3)"}, "top": {"eV_against_the_top_on_the_structures_mesh": 0.0, "parting_C6–H8_Å": 1.5, "bonded": "C to 3 Rh; C to 1 Rh (×2); C to 2 Rh; H to 2 Rh"}, "after": {"eV_against_the_top_on_the_structures_mesh": -0.47, "parting_C6–H8_Å": 3.13, "bonded": "C to 3 Rh; C to 1 Rh (×2); C to 2 Rh; H to 3 Rh"}}, "at_the_top": {"bonds_to_the_slab_Å": {"C1–Rh(s)": [1.98, 2.0, 2.01], "C2–Rh(s)": [2.28], "C4–Rh(s)": [2.31], "C6–Rh(s)": [2.05, 2.15], "H8–Rh(s)": [1.78, 1.92]}, "own_bonds_Å": {"C1–C2": 1.45, "C2–H3": 1.1, "C2–C4": 1.44, "C4–H5": 1.1, "C4–C6": 1.46, "C6–H7": 1.1}, "bader_charge_e": -0.5, "bader_charges_e": {"C1": -0.33, "C2": -0.06, "H3": 0.07, "C4": -0.08, "H5": 0.06, "C6": -0.23, "H7": 0.06, "H8": 0.02}, "work_function_eV": {"clean": 5.15, "with_it": 4.68}, "d_band_centre_of_the_bonded_atoms_when_clean_eV": -1.78, "largest_move_of_a_slab_atom_Å": 0.19, "wavenumbers_cm-1": "774i 182 278 316 349 374 479 498 562 581 729 760 828 882 918 1060 1105 1150 1263 1304 1338 2976 3020 3037", "structure_Å": "C1 0.00 0.00 0.22; C2 -0.72 -0.80 1.18; H3 -0.13 -1.39 1.90; C4 -2.09 -0.54 1.51; H5 -2.43 -0.87 2.50; C6 -2.93 0.48 0.88; H7 -3.48 1.15 1.56; H8 -1.97 1.47 0.32; Rh(s) -0.66 -0.78 -1.50; Rh(s) -0.30 1.82 -0.56; Rh(s) 1.79 0.07 -0.61; Rh(s) -1.98 -2.37 0.11; Rh(s) -2.78 0.99 -1.20; Rh(s) -4.24 -0.83 0.00"}}, "run_times": ["a search for a fragment's poses with the learned potential PET-MAD (80 atoms): 512 s on 16 vCPUs (AMD EPYC).", "a search for a step's saddles with the learned potential PET-MAD (80 atoms): 739 s on 16 vCPUs (AMD EPYC).", "rev-vdW-DF2 search for a saddle and its ends in our DFT code, with the learned potential PET-MAD choosing the steps, 2 runs (80 atoms): 374 to 727 s each on 16 vCPUs (AMD EPYC).", "rev-vdW-DF2 relaxation of a slab in our DFT code (72 atoms): 34 s on 16 vCPUs (AMD EPYC).", "rev-vdW-DF2 single point on a slab in our DFT code, with a search for lower electronic states, 3 runs (72 to 80 atoms): 25 to 363 s each on 16 vCPUs (AMD EPYC).", "r²SCAN+rVV10 single point on a slab in our DFT code, with a search for lower electronic states, 2 runs (72 to 80 atoms): 122 to 191 s each on 16 vCPUs (AMD EPYC, Intel Xeon).", "optB88-vdW single point on a slab in our DFT code, with a search for lower electronic states, 2 runs (72 to 80 atoms): 38 to 87 s each on 16 vCPUs (AMD EPYC).", "RPBE single point on a slab in our DFT code, with a search for lower electronic states, 2 runs (72 to 80 atoms): 29 to 89 s each on 16 vCPUs (AMD EPYC, Intel Xeon).", "searches for saddles and their ends with a learned potential, and not DFT (80 atoms): 21 s on one shared H100.", "rev-vdW-DF2 force constants of an adsorbate by finite differences in our DFT code, 2 runs (80 atoms): 600 to 1,415 s each on 16 vCPUs (AMD EPYC, Intel Xeon)."]}